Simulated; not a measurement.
{"material": "amorphous SiO₂/largely crystalline HfO₂ with an oxide layer of 50% La and 50% W, at 10.9×10¹⁴ cations/cm²", "family": "thinner and thicker dipole layers between amorphous silica and largely crystalline hafnia", "design": {"dopant": "W", "codopant": "La", "share": 50, "cations": 12}, "added_cations_1e14_per_cm2": {"La": 5.44, "W": 5.44}, "method": "Learned potentials made this structure. NEP89 quenched the two films, and PET-MAD relaxed them, and then, with every mass set to 25 u, melted the middle of the stack at 5000 K, held it at 3200 K for 4.5 ps, cooled it to 1400 K in 9 ps and then to 100 K, and relaxed it. r²SCAN at 500 eV (PAW, Γ point, dipole correction) then relaxed it for up to 12 steps, towards 0.12 eV/Å. Atoms tagged 0 stayed where the potentials put them, and those tagged 2 moved as one body. The undoped stacks' and crystalline oxides' values were calculated beforehand in the DFT code, with the same PAW files. A threshold shift is the vacuum step of a blank, which is the same stack with a layer of HfO₂, less this stack's. The blank's layer has as many cations as this one. What HSE06 adds to the blank is taken from a blank with eight. No cell was tested for whether bonds still join the silica to the hafnia.", "check_against_measurements": "At this dose the method failed its check. With La, Al and Y, mean shifts from the blank were 0.37 V off, where predicting no shift gives 0.29, though the three came out in the measured order. From the stack with no layer, which wasn't the check's zero, they were 0.20 V off. The measured values were interpolated or scaled from other doses, and the other elements and quantities are unchecked at this one. Measured with La alone, in other stacks: −55 mV for each 10¹⁴/cm² (Suarez-Segovia et al., IEEE Electron Device Letters), and −0.35 V from a cap of unknown dose (Sato et al., VLSI Symposium 2008). No measured shift was compared for W.", "limits": "There is no silicon channel, gate metal or fixed charge, and the layer was put at the interface by hand. The potentials have no explicit long-range electrostatics. PET-MAD's energies favour large dipoles more than r²SCAN's do, so it probably exaggerates differences between layers. The slab's free faces can set its gap. The melt's height is fixed by an assumed volume for each oxide, which the added thickness mostly repeats.", "note": "This is one small glass. Its step scatters from glass to glass by 0.6 to 1.2 V, depending on the layer, so only the mean of many is a prediction. A state's shares are as the DFT code divides it among the atoms, and another division would give other shares.", "zero_of_the_shifts": "The blank only adds HfO₂ to HfO₂, which should shift nothing, yet its vacuum step lies 0.41 ± 0.05 V from that of the stack with no layer, for an unknown cause. So the zero of these shifts is unsure by about that much, and those from the blank were mostly more negative than the measured ones.", "threshold_shift_of_all_cells_V": {"mean": -0.725, "standard_error": 0.071, "cells": 125, "mean_from_the_stack_with_no_layer": -0.318}, "r2SCAN": {"vacuum_step_hafnia_less_silica_eV": -1.869, "slab_gap_eV": 3.206, "highest_filled_state_shares": {"O": 0.95, "Si": 0.03, "Hf": 0.0, "La": 0.01, "W": 0.0}, "lowest_empty_state_shares": {"O": 0.39, "Si": 0.0, "Hf": 0.02, "La": 0.04, "W": 0.55}, "threshold_shift_V": 0.155, "largest_force_left_eV_per_angstrom": 1.491, "dopants": {"La": {"effective_coordination_number": 5.89, "oxygen_bond_angstrom": 2.459, "share_of_its_oxygens_on_Si": 0.28, "share_of_its_oxygens_on_Hf": 0.38}, "W": {"effective_coordination_number": 4.48, "oxygen_bond_angstrom": 1.836, "share_of_its_oxygens_on_Si": 0.11, "share_of_its_oxygens_on_Hf": 0.33}}, "Si_O_Si_bridges": 43, "oxygens_on_one_Si": 10, "O_O_bonds": 0}, "structure_from_the_learned_potentials": {"cell_angstrom": [10.5, 10.5, 32.0], "elements": "O Si Si O O Si Si O O Si O O O O O O Si Si O O O O O Si O O O O O Si O O Si Si Si O O O O O Si O Si O O Si O Si O O O O O O Si Si Si O Si O Si O O O O O Si Si Si O O O O O O O Hf O O Hf Hf O Hf O Hf O O Hf O O O Hf O O Hf O Hf O O Hf O O O O Hf O O O Hf Hf O O O Hf O Hf O Hf O O O Hf O Hf O Hf O O O Hf O O Hf O O Hf O Hf O O O Hf O O O O O O O O O La O La W O O W O O La W O O O O O W O O O O O W O La O La O La O W O", "tags": "011101101001001000001100111100000101100011010011010001100011010011011000122121121211212112122221111211222212211222212111211221121211122122112122111111111111111111111111111111111111111", "positions_angstrom": [[3.617, 1.126, 7.431], [2.879, 8.635, 11.437], [6.721, 0.34, 11.217], [7.508, 0.796, 9.882], [2.63, 7.328, 5.604], [5.856, 4.459, 13.626], [3.66, 1.0, 11.195], [6.095, 4.151, 5.841], [7.622, 7.612, 13.444], [1.507, 3.139, 6.227], [9.418, 0.23, 6.058], [2.044, 8.238, 10.11], [2.141, 4.634, 5.988], [0.182, 6.115, 6.05], [6.082, 3.375, 10.309], [10.441, 2.784, 5.895], [6.279, 2.517, 6.031], [1.749, 6.162, 6.38], [7.219, 9.412, 6.91], [8.988, 1.961, 7.981], [4.458, 8.157, 11.217], [9.478, 9.418, 12.671], [2.459, 2.173, 5.33], [8.832, 9.543, 7.011], [6.984, 4.589, 12.475], [3.711, 2.111, 12.349], [8.814, 7.383, 11.03], [2.633, 3.375, 14.348], [9.32, 8.074, 6.614], [2.61, 7.685, 8.7], [4.846, 8.746, 6.371], [6.202, 2.205, 7.63], [6.778, 5.261, 6.832], [8.319, 8.431, 12.194], [9.443, 6.507, 6.986], [9.973, 1.235, 10.495], [7.167, 1.21, 12.534], [1.699, 2.822, 7.822], [9.465, 6.393, 8.618], [7.808, 2.2, 5.58], [0.597, 4.717, 12.236], [4.424, 4.611, 12.884], [3.26, 8.761, 6.147], [0.169, 5.511, 10.884], [5.09, 1.649, 5.315], [9.194, 1.832, 6.356], [2.903, 1.586, 9.899], [3.183, 3.554, 12.871], [9.324, 9.931, 8.509], [8.284, 4.871, 10.311], [3.969, 6.852, 9.013], [2.619, 8.9, 7.625], [6.53, 4.688, 8.331], [2.458, 7.877, 12.78], [6.803, 4.744, 10.878], [3.077, 2.262, 8.458], [6.088, 8.315, 7.277], [6.265, 6.781, 6.787], [9.327, 6.096, 10.202], [2.799, 10.221, 11.709], [3.602, 1.123, 5.8], [5.148, 0.505, 10.853], [8.343, 5.433, 6.487], [1.749, 6.509, 7.988], [7.038, 9.262, 11.544], [0.049, 7.175, 15.546], [5.746, 3.326, 8.708], [9.029, 0.889, 9.259], [5.186, 7.372, 9.954], [5.972, 8.356, 8.91], [3.092, 10.142, 5.297], [4.138, 3.494, 8.558], [6.535, 0.883, 20.977], [0.275, 7.882, 24.679], [0.324, 9.634, 26.634], [9.375, 9.634, 22.827], [1.69, 9.632, 25.159], [6.709, 2.595, 23.049], [5.78, 7.222, 18.679], [6.938, 2.625, 25.178], [0.038, 7.924, 22.574], [5.527, 0.88, 24.689], [7.889, 2.486, 21.044], [9.408, 2.888, 22.312], [9.53, 4.376, 26.27], [1.267, 0.676, 21.023], [8.382, 9.63, 26.699], [0.26, 4.356, 22.626], [8.701, 3.184, 19.396], [8.05, 4.375, 24.891], [4.155, 5.896, 22.519], [6.938, 6.126, 25.177], [3.125, 9.63, 26.694], [8.384, 6.129, 26.699], [1.689, 2.631, 25.156], [6.615, 9.645, 22.998], [5.238, 7.89, 22.544], [1.315, 7.888, 20.863], [6.83, 4.387, 21.113], [6.942, 9.627, 25.173], [1.427, 9.537, 22.979], [3.831, 7.889, 21.023], [5.568, 2.625, 26.65], [5.523, 4.375, 24.691], [1.688, 6.132, 25.159], [2.804, 7.882, 24.875], [9.428, 5.963, 22.57], [8.053, 7.877, 24.886], [9.528, 7.878, 26.269], [5.451, 4.311, 22.594], [6.631, 6.136, 23.057], [5.524, 7.871, 24.691], [8.383, 2.625, 26.703], [9.53, 0.879, 26.268], [5.569, 6.124, 26.65], [2.629, 9.581, 21.162], [0.273, 4.381, 24.678], [7.897, 9.632, 21.274], [8.873, 5.708, 19.634], [6.047, 3.0, 14.289], [0.326, 2.631, 26.635], [5.355, 0.978, 22.585], [1.383, 4.579, 20.988], [4.271, 4.379, 26.272], [5.568, 9.628, 26.64], [2.652, 6.213, 21.213], [0.735, 3.253, 18.582], [2.807, 0.88, 24.873], [4.295, 2.676, 22.034], [4.272, 7.878, 26.272], [1.481, 6.234, 22.994], [9.164, 7.954, 21.041], [10.494, 0.895, 22.529], [2.803, 4.384, 24.875], [0.324, 6.129, 26.636], [4.158, 0.579, 17.736], [0.278, 0.885, 24.677], [4.273, 0.878, 26.27], [1.355, 2.603, 23.02], [1.431, 9.259, 14.738], [8.055, 0.878, 24.883], [7.885, 6.228, 21.303], [3.126, 2.631, 26.686], [3.126, 6.132, 26.691], [6.635, 7.851, 21.17], [7.931, 9.187, 19.176], [0.548, 5.854, 18.393], [7.879, 0.802, 15.067], [5.404, 10.204, 13.913], [9.383, 4.397, 16.815], [3.169, 9.735, 16.604], [5.259, 7.883, 13.992], [0.754, 5.923, 13.389], [9.677, 1.222, 12.767], [1.417, 7.373, 14.392], [4.111, 9.888, 22.496], [5.986, 6.148, 10.614], [1.484, 10.485, 16.174], [0.402, 9.827, 17.383], [2.089, 4.173, 11.865], [1.292, 3.435, 15.999], [4.506, 4.347, 18.253], [6.366, 8.119, 16.041], [0.593, 1.235, 15.164], [3.32, 4.552, 16.988], [4.413, 2.567, 18.66], [8.356, 7.417, 17.399], [9.857, 4.451, 18.536], [6.047, 5.664, 14.665], [3.819, 5.084, 19.815], [2.322, 1.5, 17.051], [9.067, 0.791, 21.002], [2.809, 6.798, 15.229], [6.728, 8.391, 17.872], [5.729, 9.924, 18.023], [10.076, 7.939, 18.78], [5.317, 1.259, 16.111], [8.211, 6.36, 15.4], [10.222, 3.566, 12.916], [2.418, 2.522, 20.297], [6.085, 4.723, 17.675], [6.263, 1.155, 14.56], [3.38, 0.187, 19.627]]}, "structure_after_r2SCAN": {"cell_angstrom": [10.5, 10.5, 32.0], "elements": "O Si Si O O Si Si O O Si O O O O O O Si Si O O O O O Si O O O O O Si O O Si Si Si O O O O O Si O Si O O Si O Si O O O O O O Si Si Si O Si O Si O O O O O Si Si Si O O O O O O O Hf O O Hf Hf O Hf O Hf O O Hf O O O Hf O O Hf O Hf O O Hf O O O O Hf O O O Hf Hf O O O Hf O Hf O Hf O O O Hf O Hf O Hf O O O Hf O O Hf O O Hf O Hf O O O Hf O O O O O O O O O La O La W O O W O O La W O O O O O W O O O O O W O La O La O La O W O", "tags": "011101101001001000001100111100000101100011010011010001100011010011011000122121121211212112122221111211222212211222212111211221121211122122112122111111111111111111111111111111111111111", "positions_angstrom": [[3.617, 1.126, 7.431], [2.852, 8.613, 11.409], [6.68, 0.374, 11.093], [7.456, 0.816, 9.759], [2.63, 7.328, 5.604], [5.698, 4.424, 13.52], [3.639, 0.959, 11.117], [6.095, 4.151, 5.841], [7.508, 7.612, 13.268], [1.507, 3.139, 6.227], [9.418, 0.23, 6.058], [2.004, 8.209, 10.104], [2.141, 4.634, 5.988], [0.182, 6.115, 6.05], [6.088, 3.376, 10.308], [10.441, 2.784, 5.895], [6.279, 2.517, 6.031], [1.749, 6.162, 6.38], [7.219, 9.412, 6.91], [8.988, 1.961, 7.981], [4.436, 8.153, 11.186], [9.41, 9.424, 12.587], [2.459, 2.173, 5.33], [8.832, 9.543, 7.011], [6.949, 4.585, 12.484], [3.725, 2.049, 12.275], [8.765, 7.422, 10.94], [2.732, 3.285, 14.288], [9.32, 8.074, 6.614], [2.61, 7.685, 8.7], [4.846, 8.746, 6.371], [6.202, 2.205, 7.63], [6.778, 5.261, 6.832], [8.244, 8.469, 12.081], [9.443, 6.507, 6.986], [9.898, 1.256, 10.505], [7.12, 1.272, 12.384], [1.699, 2.822, 7.822], [9.465, 6.393, 8.618], [7.808, 2.2, 5.58], [0.57, 4.74, 12.33], [4.336, 4.572, 12.656], [3.26, 8.761, 6.147], [0.123, 5.583, 11.015], [5.09, 1.649, 5.315], [9.194, 1.832, 6.356], [2.833, 1.567, 9.873], [3.142, 3.466, 12.766], [9.324, 9.931, 8.509], [8.301, 4.86, 10.334], [3.969, 6.852, 9.013], [2.619, 8.9, 7.625], [6.53, 4.688, 8.331], [2.482, 7.864, 12.772], [6.807, 4.743, 10.87], [3.077, 2.262, 8.458], [6.088, 8.315, 7.277], [6.265, 6.781, 6.787], [9.322, 6.109, 10.202], [2.792, 10.193, 11.673], [3.602, 1.123, 5.8], [5.109, 0.488, 10.705], [8.343, 5.433, 6.487], [1.749, 6.509, 7.988], [6.989, 9.305, 11.422], [-0.141, 7.305, 15.424], [5.746, 3.326, 8.708], [9.006, 0.888, 9.236], [5.192, 7.368, 9.937], [5.972, 8.356, 8.91], [3.092, 10.142, 5.297], [4.138, 3.494, 8.558], [6.19, 0.71, 20.257], [-0.062, 7.752, 23.954], [-0.013, 9.503, 25.908], [9.083, 9.501, 22.1], [1.353, 9.502, 24.433], [6.354, 2.468, 22.3], [5.428, 6.517, 18.084], [6.602, 2.495, 24.452], [-0.272, 7.78, 21.854], [5.191, 0.75, 23.963], [7.505, 2.322, 20.349], [9.086, 2.8, 21.526], [9.194, 4.246, 25.544], [0.962, 0.545, 20.316], [8.046, 9.499, 25.974], [-0.058, 4.237, 21.889], [8.212, 2.896, 18.603], [7.713, 4.245, 24.165], [3.826, 5.892, 22.03], [6.602, 5.996, 24.452], [2.789, 9.5, 25.968], [8.048, 5.999, 25.974], [1.353, 2.501, 24.431], [6.327, 9.489, 22.281], [4.931, 7.769, 21.846], [1.017, 7.754, 20.166], [6.504, 4.25, 20.375], [6.605, 9.497, 24.447], [1.116, 9.413, 22.282], [3.532, 7.771, 20.327], [5.232, 2.495, 25.924], [5.186, 4.244, 23.965], [1.352, 6.002, 24.433], [2.468, 7.752, 24.149], [9.12, 5.86, 21.96], [7.716, 7.747, 24.16], [9.192, 7.748, 25.543], [5.026, 4.205, 21.787], [6.324, 5.986, 22.336], [5.188, 7.74, 23.965], [8.046, 2.495, 25.977], [9.194, 0.748, 25.542], [5.233, 5.993, 25.924], [2.332, 9.466, 20.554], [-0.064, 4.25, 23.952], [7.608, 9.48, 20.592], [8.741, 5.38, 19.168], [5.867, 2.965, 14.198], [-0.011, 2.501, 25.909], [4.991, 0.83, 21.861], [1.13, 4.493, 20.299], [3.935, 4.249, 25.546], [5.231, 9.497, 25.915], [2.406, 6.087, 20.623], [0.31, 3.007, 18.03], [2.47, 0.749, 24.147], [3.904, 2.494, 21.474], [3.935, 7.748, 25.546], [1.162, 6.103, 22.304], [8.846, 7.78, 20.351], [10.178, 0.796, 21.788], [2.466, 4.254, 24.15], [-0.012, 5.999, 25.91], [4.226, 0.584, 17.502], [-0.059, 0.755, 23.952], [3.936, 0.748, 25.544], [1.0, 2.483, 22.311], [1.251, 9.389, 14.529], [7.719, 0.747, 24.157], [7.589, 6.067, 20.674], [2.79, 2.5, 25.96], [2.789, 6.002, 25.965], [6.317, 7.688, 20.419], [7.666, 8.982, 18.483], [0.186, 5.528, 17.566], [8.049, 0.872, 14.763], [5.457, 10.248, 13.801], [9.048, 4.091, 16.126], [3.264, 10.042, 16.008], [5.124, 7.907, 13.751], [0.96, 5.872, 13.501], [9.62, 1.226, 12.774], [1.333, 7.536, 14.394], [3.799, 9.679, 21.934], [5.993, 6.152, 10.613], [1.493, 10.652, 16.021], [0.536, 9.753, 17.203], [1.924, 3.973, 11.837], [1.182, 3.701, 15.683], [4.7, 4.391, 17.974], [6.114, 8.216, 15.785], [0.572, 1.376, 15.044], [3.379, 4.56, 16.836], [4.461, 2.593, 18.354], [7.919, 6.924, 17.024], [9.418, 4.145, 17.89], [5.819, 5.677, 14.511], [3.825, 4.842, 19.692], [2.273, 1.543, 17.08], [8.723, 0.662, 20.316], [2.668, 7.138, 15.392], [6.316, 7.993, 17.555], [5.11, 9.324, 18.037], [9.85, 7.664, 18.07], [5.688, 1.1, 16.15], [8.134, 6.089, 14.931], [10.125, 3.744, 13.171], [2.196, 2.431, 19.593], [6.217, 4.325, 17.111], [6.355, 1.159, 14.439], [3.323, 0.239, 19.336]]}, "run_times": ["melt and quench of 2 cells with the learned potential PET-MAD, 64 runs (183 atoms): 2,870 to 6,989 s each on 4 vCPUs (AMD EPYC, Intel Xeon).", "r²SCAN relaxation, 127 runs (183 atoms): 169 to 1,057 s each on 16 vCPUs (AMD EPYC, Intel Xeon).", "HSE06 single point, 3 runs (183 atoms): 567 to 1,254 s each on 16 vCPUs (AMD EPYC, Intel Xeon)."]}